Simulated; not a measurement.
{"film": "amorphous In–Ga–Zn oxide (In:Ga:Zn = 5:1:6)", "defect": "a doubly ionised oxygen vacancy", "series": "Oxygen vacancies in whole cells of amorphous In–Ga–Zn oxides, from film to film", "method": "Plane-wave PAW DFT in our DFT code, at the one k-point (¼, ¼, ¼) and at the film's own fixed lattice. r²SCAN found the structures, with the middle of a smooth cutoff at 330 eV in the searches and then at 540 eV. HSE06, DD-PBE0 and HISS are single points at those structures, at 510 eV. DD-PBE0 has 1/ε∞ = 0.256 of exact exchange, by the film's calculated ε∞, and HISS is a double range-separated hybrid. An even number of electrons was relaxed without spin, and then tested for a lower magnetic state in r²SCAN, but not in the hybrids. \"HSE06, relaxed\" has each structure converged again in HSE06. The search alone was at the k-point (½, ½, ½). A site is named by the metals about its O in the perfect film. A vacancy's site is the O's place that is left over when all O are matched to those by the least movement. The vacancy was relaxed at every O, and again with each near O halfway into it. Further starts came from a learned potential, which relaxed nine hard shakes at every O, and annealed the 16 lowest sites for 16 ps at up to 900 K. The neutral vacancy was relaxed at every O and about the lowest ionised forms, with metals drawn together, but had no anneal of its own, which may raise the level. A neutral form counts only if it keeps its electrons, though one that gives them to the conduction band may lie lower. A minimum or a hop wasn't kept if its atoms that move over 0.5 Å (16 or more, for a neutral form) form a chain across the cell, and so join their own images. A glass can relax for good when it's disturbed. So at low or limiting minima the defect was undone and the film relaxed, and any gain of over 0.05 eV was added back there, and at each minimum that is nearer to that film than to the first. That test can miss a gain, so a low site may still owe some of its depth to one. It can also find a gain that a form hadn't taken, which puts that form too high. A vacancy's O was put back in its own place and in other holes, 24 of them for the lowest sites. Hops between those minima were then tried in rounds, the likeliest to carry the flow first, by nudged elastic bands, and each saddle was converged and relaxed down both sides. It gets the lesser of their gains, and lies no lower than either. A converged elastic band also joins its own ends, at its top, and a low one that failed to was run longer, with twice the images. A band can step over a narrow saddle or a gain, or pass through a minimum or a hop that spans the cell, and so may join its ends too low. A minimum's chain across the cell was counted from the first film. But once the search had ended, up to two refused minima of charge +2 were tested further, if they lay over 0.05 eV under the lowest and had no chain as counted from a film that had relaxed for good. Each was kept if it stayed that low after more tests for a gain, and also after allowing for its change against plain vacancies in a cell four times as large. A gain that those tests found was also added back at any kept minimum that is nearer to its film than to every earlier one. The long-range barrier is the top of the lowest way that was found from a site to its own periodic image, over the cell's lowest site, without the zero-point energy. The diffusivity D is that of one defect in equilibrium on the whole periodic network, as the mean of three axes. The search aims at the lowest way in any direction, so D is often that of one channel, which repeats from cell to cell. Rates are from harmonic transition-state theory with quantum modes and no thermal expansion, times Skodje and Truhlar's tunnelling factor for a parabolic barrier. A prefactor is one saddle's rate divided by exp(−barrier/kT), so it includes the zero-point energy, which the barrier leaves out. Every method's rate has r²SCAN's prefactor, in which any other mode within 15 cm⁻¹ of zero counts as 15. The modes are the whole cell's, at the search's settings. A site's share of the time includes its vibrations' free energy, and a rate from the lowest site counts only for that site's share. Only the sites and saddles that matter most were converged at 540 eV, and have their own hybrids and modes. The rest keep the search's energies, moved as those moved on average, though a hybrid can reorder them by a few tenths of an eV. A linear fit of ours, of the hybrids' energies to interatomic distances, then picked any further minima of charge +2 that a hybrid might put under the lowest, and up to three of those were converged too. One was passed over if it lay in another relaxed film, or if its own or a neighbour's undoing showed a gain in r²SCAN, or by that fit one of over half its depth in a hybrid. No value is the fit's. It also picked saddles to converge, where their assumed heights made a hybrid's way across seem too low or too high. A step's free energy is never taken as lower than that of either end. Where unconverged minima more than halved D in that way, the weightiest were converged too. A missed hop would make D too low, and a missed deeper site too high. A real film also has rarer and deeper sites than one cell, and other defects that trap, so fewer defects should move more slowly there. A formation energy has the Fermi level at the same method's conduction edge, with the atoms at rest, counts O from ½O₂ and H from ½H₂, and has Kumagai and Oba's correction for a charge's images, as the mean over the cell's converged structures at that charge. The level is the Fermi level at which the lowest forms that were found at the two charges tie, wherever they lie in the cell. It's counted from that edge, so one in the gap is negative. D is the vacancy's, as the net flow of O that it carries, and not a tracer's. D at the edge is for the Fermi level at the conduction edge, if the ionised vacancy freely becomes the cell's lowest neutral one, which is assumed not to move. That one's hops would raise it, and a lower neutral form would lower it. It leaves out the charge +1, and the change in vibrations between those two. In, Ga and Zn count as bonded to O within 2.65, 2.35 and 2.5 Å, and to H within 2.45, 2.2 and 2.25. A bond to O is broken or made if it passes that by 0.15 Å on both sides. Each quantity is over those cells that have it. Without the gains that were added back, r²SCAN's mean barrier in the search would be 1.26 eV and not 1.17.", "film's_making": "The film is modelled by 7 cubic, periodic and stoichiometric cells of 162 atoms, with no surface and no hydrogen of their own. A learned potential cooled each from a melt, at 10 K/ps from 1,900 to 700 K, at no pressure. 1 more of this film's cells was dropped for beginning to crystallise. r²SCAN relaxed the cells to zero pressure, though a cube keeps a shear stress of about 1 GPa, and aged them: it put a vacancy (neutral, and +2) or a proton at each O, or a hydride beside each metal atom, relaxed, undid that and relaxed again, and kept any form that was over 0.04 eV lower with no O–O or metal–metal bond. A wider search can still find lower ones. A sputtered or ALD film isn't made so, and its structure may differ.", "known_errors": {"sites": "In six cells of different compositions, r²SCAN's search for the ionised vacancy went on with more starts at every O, about 65% more hops and a longer anneal at 1,000 K, which lowered the lowest site in two, by 0.05 and 0.15 eV (2 and 10% of the long-range barrier). None of those cells was of lowered density. A minimum that is nearer to several relaxed films than to the first takes the greatest of their gains, which may be too much. At the search's own sites every method takes r²SCAN's gain, which the lowest has in about a third of the cells. Some of a site's depth in a hybrid may be a gain of the film's that r²SCAN lacks. The remaining tests were of defects at single sites in such films. Forms in five compositions were relaxed again in cells eight times as large, in r²SCAN at the lower cutoff and with no new search. Some bare vacancies then gave their electrons to the band, and fell by 0.4 to 1.5 eV (30% of r²SCAN's gap or more), so the small cell can hold forms that a film wouldn't. They were all three neutral ones whose filled level lay within 0.3 eV of the conduction edge, three of 13 from there to 0.7, and seven of nine at +1 within 0.6, but none of 13 deeper forms. With electrons kept at the defect, 39 levels moved by 0.05 eV (root mean square; 4% of that gap), and 81 formation energies by 0.06, but 20 others, in which more than five atoms move over 0.5 Å, by 0.18 (15%). At the same structures, 16 r²SCAN levels differed in VASP by 0.04 eV, and 40 formation energies by 0.07 (root mean squares; 3 and 5% of the gap). From each method's conduction edge, 29 levels lay on average 0.57 eV higher in r²SCAN than in the RPA with G₀W₀'s edge, and 0.40 higher in HSE06 (19 and 14% of G₀W₀'s gap). DD-PBE0's and HISS's differed from the RPA's by 2 and 5% of it (root mean squares), though their gaps are 17% wider.", "diffusion": "An ionised vacancy's change fills much of so small a cell, so one cell's figures are rough. In six cells of different compositions, r²SCAN's search went on with more starts at every O, about 65% more hops and a longer anneal at 1,000 K. That found a lower way across in three, by 0.10 to 0.32 eV, and moved the barrier by 0.13 eV (root mean square; 9%) and D at 300 °C by 0.9 of a decade. In 12 cells the lowest site and the two weightiest saddles were converged again in a cell eight times as large, in r²SCAN at the lower cutoff and with no new search. The heights of 19 saddles moved by 0.27 eV (root mean square; 19% of the mean barrier), and by up to 0.8, while 5 didn't converge. None of those cells was of lowered density. A minimum that is nearer to several relaxed films than to the first takes the greatest of their gains, which may be too much. At the search's own sites every method takes r²SCAN's gain, which the lowest has in about a third of the cells. Some of a site's depth in a hybrid may be a gain of the film's that r²SCAN lacks. The remaining tests were of single hops in such films. At the full cutoff and with opposite finite differences, 12 hops' r²SCAN prefactors moved by 0.08 of a decade (root mean square; 20%), but the harmonic approximation itself wasn't tested. At the same structures, 31 r²SCAN barriers differed in VASP by 0.05 eV (root mean square; 6%). Against the RPA at the same structures, 36 barriers of defects with H were on average 12% lower in r²SCAN, and 7 to 8% in HSE06 and DD-PBE0, while HISS's scattered by 12%. For 24 of bare vacancies, the root mean square difference was 5% in HSE06 and DD-PBE0, 10% in r²SCAN and 14% in HISS."}, "lab_check": {"sites": "We found no measured thermodynamic level or formation energy of this defect in an amorphous film, so those and their trends with composition are unchecked. In crystalline ZnO, each method makes the vacancy deep, with no stable +1 charge, as is observed. Its filled level's depth there was 32% (1.0 eV) less than its absorption peak's energy in HSE06, which misses our bar of 0.8 eV, and 9 to 11% less in DD-PBE0 and HISS. With no bar set, 53 neutral vacancies' filled levels in amorphous InGaZnO₄ were compared with the mean optical depths of states in two sorts of transistor, which were put down to vacancies only by comparison with DFT. On average HSE06's were 17 and 31% too shallow, DD-PBE0's 36 and 13% too deep, and HISS's within 15%. HSE06's gap of amorphous InGaZnO₄ is 21% under measured ones, and DD-PBE0's and HISS's are 8 to 9% over.", "diffusion": "We found no measured barrier or rate that is known to be this defect's, so these values are unchecked. Models of films' anneals and transistors' drift that were built on like calculations have missed their tests against measurements."}, "density_g/cm³": 6.14, "cells": 7, "the level (+2/0) between a cell's lowest forms, from the conduction edge, in eV": {"cells": 7, "mean": {"r²SCAN": 0.55, "HSE06": 0.4, "DD-PBE0": 0.07, "HISS": 0.12, "HSE06, relaxed": 0.37}, "standard_deviation": {"r²SCAN": 0.1, "HSE06": 0.12, "DD-PBE0": 0.12, "HISS": 0.13, "HSE06, relaxed": 0.13}, "least": {"r²SCAN": 0.38, "HSE06": 0.23, "DD-PBE0": -0.1, "HISS": -0.09, "HSE06, relaxed": 0.2}, "most": {"r²SCAN": 0.67, "HSE06": 0.59, "DD-PBE0": 0.27, "HISS": 0.31, "HSE06, relaxed": 0.57}, "note": "In 2 of those cells it rests on a trap that is shallow in r²SCAN, and half or more of such forms ionised in a larger cell."}, "a cell's lowest formation energy at charge +2, with the Fermi level at the conduction edge, in eV": {"cells": 7, "mean": {"r²SCAN": 1.56, "HSE06": 1.66, "DD-PBE0": 2.34, "HISS": 2.63, "HSE06, relaxed": 1.73}, "standard_deviation": {"r²SCAN": 0.32, "HSE06": 0.36, "DD-PBE0": 0.37, "HISS": 0.4, "HSE06, relaxed": 0.36}, "least": {"r²SCAN": 1.19, "HSE06": 1.3, "DD-PBE0": 1.97, "HISS": 2.16, "HSE06, relaxed": 1.36}, "most": {"r²SCAN": 1.92, "HSE06": 2.14, "DD-PBE0": 2.82, "HISS": 3.18, "HSE06, relaxed": 2.17}}, "a cell's lowest formation energy at charge 0, with the Fermi level at the conduction edge, in eV": {"cells": 7, "mean": {"r²SCAN": 2.67, "HSE06": 2.46, "DD-PBE0": 2.49, "HISS": 2.86, "HSE06, relaxed": 2.46}, "standard_deviation": {"r²SCAN": 0.18, "HSE06": 0.2, "DD-PBE0": 0.2, "HISS": 0.27, "HSE06, relaxed": 0.2}, "least": {"r²SCAN": 2.42, "HSE06": 2.18, "DD-PBE0": 2.2, "HSE06, relaxed": 2.18}, "most": {"r²SCAN": 2.94, "HSE06": 2.76, "DD-PBE0": 2.79, "HISS": 3.27, "HSE06, relaxed": 2.75}}, "the long-range barrier at charge +2, in eV": {"cells": 7, "mean": {"r²SCAN": 1.18, "HSE06": 1.27, "DD-PBE0": 1.27, "HISS": 1.38, "HSE06, relaxed": 1.27}, "standard_deviation": {"r²SCAN": 0.21, "HSE06": 0.18, "DD-PBE0": 0.18, "HISS": 0.17, "HSE06, relaxed": 0.17}, "least": {"r²SCAN": 0.88, "HSE06": 1.0, "DD-PBE0": 1.0, "HISS": 1.13, "HSE06, relaxed": 0.98}, "most": {"r²SCAN": 1.46, "HSE06": 1.5, "DD-PBE0": 1.5, "HISS": 1.64, "HSE06, relaxed": 1.47}}, "D's activation energy from 100 to 400 °C, in eV": {"cells": 7, "mean": {"r²SCAN": 1.17, "HSE06": 1.24, "DD-PBE0": 1.24, "HISS": 1.35, "HSE06, relaxed": 1.24}, "standard_deviation": {"r²SCAN": 0.24, "HSE06": 0.24, "DD-PBE0": 0.24, "HISS": 0.22, "HSE06, relaxed": 0.23}, "least": {"r²SCAN": 0.86, "HSE06": 0.85, "DD-PBE0": 0.86, "HISS": 1.02, "HSE06, relaxed": 0.85}, "most": {"r²SCAN": 1.5, "HSE06": 1.52, "DD-PBE0": 1.52, "HISS": 1.67, "HSE06, relaxed": 1.5}}, "the formation energy at charge +2 at the top of the lowest way of hops across a cell, with the Fermi level at the conduction edge, in eV": {"cells": 7, "mean": {"r²SCAN": 2.75, "HSE06": 2.94, "DD-PBE0": 3.61, "HISS": 4.01, "HSE06, relaxed": 3.0}, "standard_deviation": {"r²SCAN": 0.28, "HSE06": 0.3, "DD-PBE0": 0.31, "HISS": 0.31, "HSE06, relaxed": 0.3}, "least": {"r²SCAN": 2.36}, "most": {"r²SCAN": 3.22, "HSE06": 3.41, "DD-PBE0": 4.09, "HISS": 4.54, "HSE06, relaxed": 3.46}}, "log10 of D, in cm²/s, at 100 °C": {"cells": 7, "mean": {"r²SCAN": -17.5, "HSE06": -18.1, "DD-PBE0": -18.2, "HISS": -19.3, "HSE06, relaxed": -18.1}, "standard_deviation": {"r²SCAN": 3.1, "HSE06": 3.2, "DD-PBE0": 3.1, "HISS": 3.0, "HSE06, relaxed": 3.1}}, "log10 of D, in cm²/s, at 200 °C": {"cells": 7, "mean": {"r²SCAN": -14.2, "HSE06": -14.6, "DD-PBE0": -14.6, "HISS": -15.4, "HSE06, relaxed": -14.6}, "standard_deviation": {"r²SCAN": 2.5, "HSE06": 2.5, "DD-PBE0": 2.5, "HISS": 2.5, "HSE06, relaxed": 2.5}}, "log10 of D, in cm²/s, at 300 °C": {"cells": 7, "mean": {"r²SCAN": -12.0, "HSE06": -12.3, "DD-PBE0": -12.3, "HISS": -12.9, "HSE06, relaxed": -12.3}, "standard_deviation": {"r²SCAN": 2.1, "HSE06": 2.1, "DD-PBE0": 2.1, "HISS": 2.1, "HSE06, relaxed": 2.1}}, "log10 of D, in cm²/s, at 400 °C": {"cells": 7, "mean": {"r²SCAN": -10.5, "HSE06": -10.7, "DD-PBE0": -10.7, "HISS": -11.2, "HSE06, relaxed": -10.7}, "standard_deviation": {"r²SCAN": 1.8, "HSE06": 1.8, "DD-PBE0": 1.8, "HISS": 1.8, "HSE06, relaxed": 1.8}}, "log10 of D at the edge, in cm²/s, at 100 °C": {"cells": 7, "mean": {"r²SCAN": -17.5, "HSE06": -18.1, "DD-PBE0": -18.6, "HISS": -19.6, "HSE06, relaxed": -18.1}, "standard_deviation": {"r²SCAN": 3.1, "HSE06": 3.2, "DD-PBE0": 2.6, "HISS": 2.5, "HSE06, relaxed": 3.1}}, "log10 of D at the edge, in cm²/s, at 200 °C": {"cells": 7, "mean": {"r²SCAN": -14.2, "HSE06": -14.6, "DD-PBE0": -14.9, "HISS": -15.7, "HSE06, relaxed": -14.6}, "standard_deviation": {"r²SCAN": 2.5, "HSE06": 2.5, "DD-PBE0": 2.1, "HISS": 2.0, "HSE06, relaxed": 2.5}}, "log10 of D at the edge, in cm²/s, at 300 °C": {"cells": 7, "mean": {"r²SCAN": -12.0, "HSE06": -12.3, "DD-PBE0": -12.5, "HISS": -13.1, "HSE06, relaxed": -12.3}, "standard_deviation": {"r²SCAN": 2.1, "HSE06": 2.1, "DD-PBE0": 1.8, "HISS": 1.7, "HSE06, relaxed": 2.1}}, "log10 of D at the edge, in cm²/s, at 400 °C": {"cells": 7, "mean": {"r²SCAN": -10.5, "HSE06": -10.7, "DD-PBE0": -10.8, "HISS": -11.3, "HSE06, relaxed": -10.7}, "standard_deviation": {"r²SCAN": 1.8, "HSE06": 1.8, "DD-PBE0": 1.6, "HISS": 1.5, "HSE06, relaxed": 1.8}}, "r²SCAN's_energy_at_charge_+2_after_a_plain_relaxation,_over_its_cell's_mean,_by_the_metals_about_the_O_eV": {"InZn2": "-0.18, with a standard deviation of 0.61 over 20 sites", "In3": "-0.11, with a standard deviation of 0.53 over 23 sites", "In2Zn2": "-0.10, with a standard deviation of 0.52 over 139 sites", "InZn3": "-0.09, with a standard deviation of 0.59 over 97 sites", "In3Ga": "-0.06, with a standard deviation of 0.69 over 13 sites", "Zn4": "-0.06, with a standard deviation of 0.69 over 24 sites", "In2Zn": "-0.04, with a standard deviation of 0.64 over 45 sites", "In3Zn": "-0.02, with a standard deviation of 0.61 over 81 sites", "In2GaZn": "0.05, with a standard deviation of 0.66 over 37 sites", "InGaZn": "0.09, with a standard deviation of 0.67 over 24 sites", "In4": "0.14, with a standard deviation of 0.60 over 26 sites", "InGaZn2": "0.14, with a standard deviation of 0.66 over 37 sites", "GaZn2": "0.31, with a standard deviation of 0.63 over 14 sites", "In2Ga": "0.43, with a standard deviation of 0.65 over 18 sites", "GaZn3": "0.60, with a standard deviation of 0.99 over 13 sites"}}